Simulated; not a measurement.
{"formula": "Sr3Al2Sn2", "space_group": "Immm", "property": "electric field gradients and quadrupole couplings", "method": {"name": "r²SCAN", "program": "dft", "known_error": "In our tests on 74 crystals, 83 quadrupole couplings of various elements lay typically 10% from the measured ones, and within 25% four times in five, though small ones can be far off."}, "notes": ["The gradients are for atoms at rest. Vzz is the tensor's principal value of largest size. A coupling is the size of eQVzz/h, for the isotope's tabulated quadrupole moment Q (Stone, IAEA, INDC(NDS)-0833, 2021). A site's number counts its element's sites in the structure's order.", "Spin–orbit coupling is left out, which can move the gradients at and beside Sn. In our tests it moved some heavy elements' by next to nothing, and Bi's in Bi₂Se₃ by over half."], "caution": "Some of these results are doubtful; see the notes after them.", "structure": {"cell": {"a": 4.493, "b": 4.989, "c": 19.94}, "sites": [["Sr", "2a", 0, 0, 0], ["Sr", "4j", 0.5, 0, 0.1824], ["Al", "4i", 0, 0, 0.4367], ["Sn", "4j", 0.5, 0, 0.3592]], "relaxed_in": "r²SCAN", "starting_structure": "a measured one from the Crystallography Open Database"}, "values": {"sites": {"Sr1": {"Vzz_1e21_V_per_m2": -2.54, "asymmetry": 0.44, "isotope": "87Sr", "quadrupole_coupling_size_MHz": 18.7, "highest_NQR_line_MHz": 3.08}, "Sr2": {"Vzz_1e21_V_per_m2": -0.62, "asymmetry": 0.24, "isotope": "87Sr", "quadrupole_coupling_size_MHz": 4.6, "highest_NQR_line_MHz": 0.763}, "Al": {"Vzz_1e21_V_per_m2": -1.54, "asymmetry": 0.12, "Vzz_axis": "along c (towards a neighbouring Al)", "isotope": "27Al", "quadrupole_coupling_size_MHz": 5.44, "highest_NQR_line_MHz": 1.63}, "Sn": {"Vzz_1e21_V_per_m2": -4.99, "asymmetry": 0.47}}}, "ground_state": {"method": "r²SCAN", "program": "dft", "energy_above_hull_meV_per_atom": 0, "magnetic_order": "none"}, "notes_on_the_results": {"notes": ["By Löwdin's projections, Al's p orbital along the axis of Vzz holds 0.78 electrons, and the two across it 0.76 each on average. These counts move charge from anions to cations, so they compare only between sites with like neighbours, and to about 0.03 electron. So small an imbalance says little about the gradient.", "At Sr1, Sr2 and Sn, a coarser mesh of k-points may change the gradient by up to a quarter, or by 0.04 × 10²¹ V/m² where it is small."]}, "run_times": {"this_property": ["r²SCAN single point with electric field gradients, 2 runs (7 atoms): 7 s (1,125 k-points) and 9 s (1,728 k-points) on 16 vCPUs (AMD EPYC).", "r²SCAN single point (7 atoms, 384 k-points): 11 s on 4 vCPUs (AMD EPYC).", "Together these used 5.0 vCPU-minutes."]}}